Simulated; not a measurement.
{"formula": "SnTe", "space_group": "Fm-3m", "property": "relaxed structure and ground state", "method": {"name": "PBE", "program": "VASP 6.6.1", "in_general": "The crystal is relaxed with density functional theory in VASP, a plane-wave PAW code, using PBE, a GGA functional, with spin. DFT starts from a learned potential's guess (PET-MAD or PET-OMat) where that lies near the starting structure, and from the starting structure too where the guess goes far. A few collinear magnetic orders are tried wherever a moment survives, and the relaxation keeps the starting symmetry unless such an order lowers it. All this is at 0 K, for perfectly ordered crystals, without zero-point energy, spin–orbit coupling, a Hubbard U or long-range dispersion forces. VASP gives the energies, forces and stresses, and our own optimiser moves the atoms and the cell, with the stress corrected for the finite cutoff."}, "values": {"volume_Å3_per_atom": 32.88, "density_g_per_cm3": 6.22, "formation_energy_eV_per_atom": -0.289, "band_gap_eV": 0.0, "magnetic_order": "none"}, "structure": {"cell": {"a": 6.407}, "sites": [["Sn", "4a", 0, 0, 0], ["Te", "4b", 0.5, 0.5, 0.5]], "relaxed_in": "PBE", "starting_structure": "a measured one from the Crystallography Open Database", "before_relaxation": {"space_group": "Fm-3m", "cell": {"a": 6.32}, "sites": [["Sn", "4a", 0, 0, 0], ["Te", "4b", 0.5, 0.5, 0.5]]}}, "measured": ["Measured at an unlisted temperature: a = 6.320 Å (Russian Journal of Inorganic Chemistry 31, 729, 1986; COD 4031692). The relaxed volume is 4.2% larger."], "notes_on_the_results": {"notes": ["Relaxed SnTe: space group Fm-3m, 2 atoms in the primitive cell, 32.88 Å³ per atom, 6.22 g/cm³", "Neighbours: Sn has 6 Te at 3.20 Å [SnTe₆ octahedron]. Te has 6 Sn at 3.20 Å.", "Formation energy: −0.289 eV per atom, from grey Sn (space group Fd-3m) and trigonal Te (space group P3_121).", "Magnetism: no moments survive from a start with parallel spins.", "Band gap (PBE): none, or under 0.05 eV, as the valence and conduction bands touch or nearly do. The density of states at the Fermi level, averaged over about 0.1 eV, is under 0.02 per eV per atom."]}, "run_times": {"this_calculation": ["VASP, PBE single point, 2 runs (2 atoms): 10 s (4×4×4 k-mesh, spin-polarised, light settings) and 11 s (7×7×7 k-mesh) on 16 vCPUs.", "The learned potential PET-OMat, finite-difference Hessian to precondition DFT's relaxation (2 atoms): 11 s on 4 vCPUs (AMD EPYC).", "VASP, PBE relaxation (2 atoms, 9×9×9 k-mesh, 2 steps): 21 s on 16 vCPUs (Intel Xeon).", "VASP, PBE single point with band energies (2 atoms, 7×7×7 k-mesh, bands at 259 k-points): 29 s on 16 vCPUs (AMD EPYC).", "Together these used 20 vCPU-minutes."]}}